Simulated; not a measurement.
{"formula": "CH5ClNO3PZn", "space_group": "P2_1/c", "property": "lattice thermal conductivity", "of": {"temperature_K": 300}, "method": {"name": "the phonons' Boltzmann equation with three-phonon, four-phonon and isotope scattering, and wave-like tunnelling between branches, on forces from r²SCAN+rVV10", "program": "The DFT code, phono3py 4.13 and FourPhonon 1.3, with our own scripts for the force constants", "known_error": "In our tests near 300 K, some in PBEsol, crystals that were too anharmonic for this method or had imaginary modes came out at 0.3 to 4 times the measured value."}, "notes": ["Wavevectors q are in the reciprocal axes of the conventional cell.", "The remaining notes are on the crystal's structure and ground state.", "The gap in r²SCAN+rVV10 is typically 20 to 30% too narrow, by our tests."], "caution": "Some of these results are doubtful; see the notes after them.", "structure": {"cell": {"a": 4.686, "b": 15.547, "c": 8.074, "beta": 107.23}, "sites": [["N", "4e", 0.2089, 0.1039, 0.1727], ["H", "4e", 0.0816, 0.527, 0.2366], ["H", "4e", 0.0421, 0.1326, 0.0767], ["H", "4e", 0.2762, 0.0408, 0.4115], ["H", "4e", 0.2856, 0.0518, 0.1195], ["H", "4e", 0.3854, 0.1471, 0.2116], ["Zn", "4e", 0.4166, 0.6807, 0.8296], ["C", "4e", 0.0955, 0.0738, 0.3163], ["P", "4e", 0.0487, 0.6629, 0.0864], ["O", "4e", 0.2078, 0.6202, 0.9689], ["O", "4e", 0.2097, 0.2212, 0.5068], ["O", "4e", 0.2688, 0.7077, 0.241], ["Cl", "4e", 0.4469, 0.5869, 0.625]], "relaxed_in": "r²SCAN+rVV10", "starting_structure": "a measured one from the Crystallography Open Database"}, "values": {"conductivity_W_per_m_K": null}, "ground_state": {"method": "r²SCAN+rVV10", "program": "dft", "energy_above_hull_meV_per_atom": 61, "magnetic_order": "none"}, "notes_on_the_results": {"notes": ["The conductivity isn't settled, since the calculation gives its phonons a mean width of 20.7% of their frequencies, counting none as over 100%, which is too wide for the method, whose limit is 8%. That width may be the method's error, since the crystal has stiff bonds, with phonons up to 3390 cm⁻¹, and where such bonds swing, as in a molecular ion, this method can overstate four-phonon scattering. Without four-phonon scattering, whose calculated rates are unsure once they are so high, the mean width would be 3.7%. The fitted force constants give no imaginary phonon.", "Much of the heat would pass by tunnelling between modes, which this method overestimates in a crystal of weakly bound layers, chains or molecules. The solution itself came to 1.36 W/(m K), as a mean over directions. That and the figures below may be far off, and count as no values. In our tests, crystals that were too anharmonic mostly came out at 0.4 to 0.9 times their measured conductivities, but CuI at 4 times. The force constants were fitted to the forces in 70 randomly displaced supercells, with Born charges found by perturbation theory with r²SCAN.", "By direction, the solution came to 1.49 W/(m K) along a, 1.28 along b and 1.13 along c, and its principal values are 1.06, 1.28 and 1.72. The lowest lies 19° from c. The lowest isn't settled, since much of it is tunnelling between modes, which this method overestimates across weakly bound layers or chains.", "The heat capacity is 1.88 MJ/(m³ K). In displacements as large as classical thermal motion's, the cubic forces are 15% of the harmonic ones. The strongest bonds set that figure, which says little of a loosely held atom. Over all the modes, most of which carry little heat, the phonons' widths are on average 20.7% of their frequencies, and would be 3.7% without four-phonon scattering. Four-phonon collisions make 57% of the scattering of those that carry the heat.", "Half of the heat is carried by phonons below 41 cm⁻¹, and nine tenths below 82, in a spectrum that reaches 3390 and whose widest gap runs from 1665 to 3062. Half is carried by free paths of over 5.8 nm, in modes that hold 0.87% of the heat capacity. Half is carried by phonons that are faster than 2.0 km/s, and half by those that live longer than 3.2 ps. These medians follow whichever modes still carry the heat, so more scattering can raise them.", "By frequency, in steps of 20 cm⁻¹ from zero, the shares of the heat are 13, 37, 32, 8, 3, 2 and 2%, with 3% above 140. By branch, counted from the lowest at each wavevector, the first 6 carry 28, 29, 10, 6, 6 and 2%, and the other 150 together 18%.", "These are the 8 modes with the largest shares of the heat on this mesh of 63 wavevectors, each with its number of equivalent wavevectors, its frequency, speed and lifetime, and their joint share: branch 2 at q = (0, 1/3, 0), ×2, 15 cm⁻¹, 2.1 km/s, 39 ps, 10.1%; branch 1 at q = (1/7, 1/3, 0), ×4, 29 cm⁻¹, 2.2 km/s, 8.1 ps, 6.6%; branch 2 at q = (1/7, 0, 0), ×2, 29 cm⁻¹, 3.5 km/s, 4.3 ps, 5.2%; branch 1 at q = (1/7, 1/3, −1/3), ×4, 33 cm⁻¹, 1.9 km/s, 6.4 ps, 4.9%; branch 2 at q = (1/7, 1/3, 0), ×4, 34 cm⁻¹, 2.6 km/s, 4.0 ps, 4.5%; branch 1 at q = (1/7, 0, −1/3), ×2, 30 cm⁻¹, 2.0 km/s, 6.9 ps, 3.4%; branch 1 at q = (0, 1/3, 0), ×2, 14 cm⁻¹, 1.9 km/s, 13 ps, 2.7%; branch 1 at q = (0, 1/3, 1/3), ×4, 33 cm⁻¹, 1.9 km/s, 3.2 ps, 2.6%. The modes nearest Γ also stand for the longer waves that the mesh misses, so their shares, and those of the lowest frequencies, depend on the mesh. The four-phonon rates are sampled at random, so the lifetime and share of a mode that is scattered mostly that way can be far off.", "It would be 57% higher without four-phonon scattering, the same with one isotope of each element, and the same by relaxation times, which treat every collision as resisting the flow. Tunnelling between modes gives 68% of it, or 0.93 W/(m K), which is left out of the shares of the heat above. Our own correction for the longest sound waves, which phono3py's mesh samples poorly, gives 5% of the conductivity. In grains of 100 nm, whose walls scatter every phonon, it is 1.31 W/(m K), or 96% as much. That includes 0.93 W/(m K) of tunnelling, which was calculated again with the walls' scattering added to the modes' widths. Of the heat in those grains, tunnelling aside, half is carried below 42 cm⁻¹ and nine tenths below 90, and the lowest three branches carry 64%. Tunnelling isn't calculated again for the mean values without four-phonon scattering and with one isotope of each element, but is held at 0.93 W/(m K).", "By the fitted force constants, the lowest optical mode at Γ is 32 cm⁻¹, with 37% of its kinetic energy on Zn, 26% on O and 16% on P; and the lowest mode of the waves that double the cell, at q = (0, 1/2, 0), is 21 cm⁻¹, with 33% of its kinetic energy on Zn, 24% on O, 15% on P and 15% on Cl. Under 40 cm⁻¹ the fit can be off by tens of cm⁻¹, and can hide a weak instability. A mode can be low because its atoms are heavy, so these shares needn't show which atom is held most loosely.", "At 300 K its phonons are strongly damped. Heat then also shifts their frequencies, which is left out, and can change the value by a third or more. The widths and the four-phonon share may be too high, and the conductivity too low, since the crystal has stiff bonds, with phonons up to 3390 cm⁻¹, and where such bonds swing, as in a molecular ion, this method can overstate four-phonon scattering. Hydrogen's zero-point motion is large, and its effect on the force constants is left out. In our test, r²SCAN gave LiH 1.5 times its measured conductivity, and NaH 3 times a pressed pellet's.", "A separate calculation of its harmonic spectrum, by frozen waves, found no imaginary mode at its own wavevectors."]}, "run_times": {"this_property": ["Drawing of randomly displaced supercells: 9 s on 4 vCPUs (Intel Xeon).", "r²SCAN+rVV10 single point, 74 runs: from 13 s (156 atoms, 2 k-points) to 57 s (260 atoms, 2 k-points) on 16 vCPUs (Intel Xeon), summing to 33 min.", "r²SCAN DFPT permittivity and Born charges with their ground state (52 atoms, 20 k-points, further k-points of its own for the field's response): 40 s on 16 vCPUs (Intel Xeon).", "phono3py and FourPhonon, phonon Boltzmann transport with three-phonon scattering and randomly sampled four-phonon processes, after a fit of force constants to given forces (52 atoms, 63 three-phonon q-points): 24 min on 16 vCPUs (AMD EPYC).", "Together these used 15 vCPU-hours."]}}